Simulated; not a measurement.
{"material": "CuPd(110) on Pt₂Si(101) (ThH₂ structure)", "family": "metal films on silicides and a germanide", "design": {"metal": "CuPd(110)", "substrate": "Pt2Si(101)"}, "interface": "CuPd(110) on Pt₂Si(101) (ThH₂ structure)", "metal_structure": "caesium chloride", "model": "A clean film on a clean face, at 0 K. It is strained to a common cell with at least six of its atoms to a layer, and never to a smaller one or a multiple of that, even where the two lattices match, so it usually meets the face at many different sites. The work of adhesion is the work to part them, or twice the metal's surface energy if that is less. The contact angle follows from it by the Young–Dupré equation.", "method": "r²SCAN+rVV10 with PAW at 450 eV, in the DFT code. The learned potential PET-MAD searched for the face's reconstruction and the film's placing, and DFT relaxed the lowest that it found, with the ceramic's lower half held and the film's outer layers rigid. There is no dipole correction. Each material's crystal and surface energy, and an insulator's band edges, were calculated once beforehand, and aren't among this design's timed runs.", "check_against_measurements": {"summary": "No measurement of wetting was found for these crystals, so the values are unchecked. On insulating oxides and halides, the same method's changes were 0.73 J/m² off, against 0.84 for predicting none.", "properties": {}}, "warnings": ["The film is perfectly ordered, and none of its elements is let gather at a face. Its contact angle is only formal."], "work_of_adhesion_J_per_m2": 2.95, "work_to_part_J_per_m2": 2.95, "work_to_part_before_sides_relax_J_per_m2": 3.22, "work_to_part_by_PET_MAD_J_per_m2": 2.45, "contact_angle_degrees": 59, "metal_surface_energy_J_per_m2": 1.95, "ceramic_surface_energy_mean_of_both_faces_J_per_m2": 1.71, "first_layer_above_highest_ceramic_atom_angstrom": 2.05, "first_layer_to_nearest_ceramic_atom": {"Cu–Pt": {"least_angstrom": 2.43, "mean_angstrom": 2.58}, "Cu–Si": {"least_angstrom": 2.58, "mean_angstrom": 3.05}, "Pd–Pt": {"least_angstrom": 2.56, "mean_angstrom": 2.68}, "Pd–Si": {"least_angstrom": 2.45, "mean_angstrom": 2.98}}, "in_the_top_angstrom_of_a_cell_of_the_bare_face": "1 Pt and 1 Si", "area_angstrom2": 98.0, "film_principal_strains": [0.0386, -0.0516], "angle_as_laid_between_film_shortest_in_plane_bond_and_face_shortest_repeat_degrees": 4.9, "k_mesh": [4, 2, 1], "crystals": ["Pt₂Si is indexed in I4/mmm, with a = 3.935 Å, c = 5.933 Å, as DFT relaxed it. It started from the Crystallography Open Database's entry 1539010, which PET-MAD relaxed first.", "CuPd is indexed in Pm-3m, with a = 2.966 Å, as DFT relaxed it. It started from the Crystallography Open Database's entry 9008813, which PET-MAD relaxed first."], "structure_relaxed_by_PET_MAD": {"cell_angstrom": [[-6.231, 3.444, 0.0], [-9.777, -10.331, 0.0], [0.0, 0.0, 27.43]], "elements": ["Pt", "Pt", "Pt", "Pt", "Pt", "Pt", "Pt", "Si", "Si", "Si", "Si", "Si", "Si", "Si", "Pt", "Pt", "Pt", "Pt", "Pt", "Pt", "Pt", "Pt", "Pt", "Pt", "Pt", "Pt", "Pt", "Pt", "Si", "Si", "Si", "Si", "Si", "Si", "Si", "Pt", "Pt", "Pt", "Pt", "Pt", "Pt", "Pt", "Pt", "Pt", "Pt", "Pt", "Pt", "Pt", "Pt", "Si", "Si", "Si", "Si", "Si", "Si", "Si", "Pt", "Pt", "Pt", "Pt", "Pt", "Pt", "Pt", "Pd", "Pd", "Pd", "Pd", "Pd", "Pd", "Pd", "Pd", "Cu", "Cu", "Cu", "Cu", "Cu", "Cu", "Cu", "Cu", "Pd", "Pd", "Pd", "Pd", "Pd", "Pd", "Pd", "Pd", "Cu", "Cu", "Cu", "Cu", "Cu", "Cu", "Cu", "Cu", "Pd", "Pd", "Pd", "Pd", "Pd", "Pd", "Pd", "Pd", "Cu", "Cu", "Cu", "Cu", "Cu", "Cu", "Cu", "Cu", "Pd", "Pd", "Pd", "Pd", "Pd", "Pd", "Pd", "Pd", "Cu", "Cu", "Cu", "Cu", "Cu", "Cu", "Cu", "Cu"], "positions_angstrom": [[-8.539, -4.274, 5.5], [-12.606, -4.274, 5.5], [-6.636, -0.83, 5.5], [-4.472, -4.274, 5.5], [-10.442, -7.718, 5.5], [-4.732, 2.613, 5.5], [-2.569, -0.83, 5.5], [-10.542, -5.414, 6.004], [-14.609, -5.414, 6.004], [-8.638, -1.97, 6.004], [-6.475, -5.414, 6.004], [-2.668, 1.473, 6.004], [-6.735, 1.473, 6.004], [-4.572, -1.97, 6.004], [-8.441, -6.575, 6.941], [-12.508, -6.575, 6.941], [-6.538, -3.131, 6.941], [-10.605, -3.131, 6.941], [-0.567, 0.312, 6.941], [-4.634, 0.312, 6.941], [-8.701, 0.312, 6.941], [-10.474, -5.451, 8.523], [-14.541, -5.451, 8.523], [-8.571, -2.007, 8.523], [-6.407, -5.451, 8.523], [-2.601, 1.436, 8.523], [-6.668, 1.436, 8.523], [-4.504, -2.007, 8.523], [-8.394, -6.599, 9.353], [-12.461, -6.599, 9.353], [-6.491, -3.156, 9.353], [-10.558, -3.156, 9.353], [-0.521, 0.288, 9.353], [-4.588, 0.288, 9.353], [-8.655, 0.288, 9.353], [-8.493, -4.303, 10.184], [-12.56, -4.306, 10.192], [-6.585, -0.84, 10.178], [-4.415, -4.302, 10.177], [-10.402, -7.735, 10.189], [-4.688, 2.594, 10.21], [-2.529, -0.856, 10.186], [-8.365, -6.602, 11.779], [-12.447, -6.608, 11.808], [-6.476, -3.152, 11.727], [-10.531, -3.18, 11.764], [-0.53, 0.29, 11.772], [-4.576, 0.293, 11.791], [-8.648, 0.291, 11.782], [-8.398, -4.324, 12.777], [-12.494, -4.319, 12.762], [-6.564, -0.849, 12.722], [-4.344, -4.307, 12.706], [-10.375, -7.753, 12.723], [-4.662, 2.568, 12.83], [-2.532, -0.882, 12.761], [-10.393, -5.443, 13.372], [-14.522, -5.446, 13.328], [-8.527, -2.023, 13.323], [-6.33, -5.427, 13.297], [-2.611, 1.409, 13.397], [-6.707, 1.45, 13.344], [-4.561, -2.025, 13.365], [-20.574, -6.441, 15.228], [-16.613, -4.614, 15.155], [-23.567, -10.706, 15.258], [-19.416, -8.966, 15.686], [-15.401, -7.257, 15.282], [-27.661, -12.406, 15.647], [-22.424, -13.317, 15.671], [-18.506, -11.525, 15.757], [-22.155, -8.491, 15.39], [-17.949, -6.883, 15.477], [-24.979, -12.826, 15.524], [-20.975, -11.039, 15.192], [-16.886, -9.459, 15.699], [-19.153, -4.252, 15.578], [-23.888, -15.363, 15.716], [-26.113, -10.273, 15.273], [-22.89, -7.416, 17.739], [-18.873, -5.681, 17.664], [-25.852, -11.655, 17.651], [-21.733, -9.946, 17.55], [-17.72, -8.184, 17.734], [-13.785, -6.536, 17.715], [-24.7, -14.203, 17.733], [-20.629, -12.49, 17.583], [-20.364, -7.739, 17.648], [-16.307, -6.038, 17.495], [-23.261, -12.019, 17.648], [-19.203, -10.325, 17.798], [-21.421, -5.253, 17.541], [-27.221, -13.898, 17.628], [-22.156, -14.664, 17.767], [-24.296, -9.622, 17.659], [-21.015, -6.552, 19.833], [-17.013, -4.83, 19.833], [-23.902, -10.856, 19.833], [-19.9, -9.135, 19.833], [-15.898, -7.413, 19.833], [-27.904, -12.578, 19.833], [-22.788, -13.439, 19.833], [-18.786, -11.717, 19.833], [-22.458, -8.704, 19.833], [-18.456, -6.982, 19.833], [-25.346, -13.009, 19.833], [-21.344, -11.287, 19.833], [-17.342, -9.565, 19.833], [-19.571, -4.4, 19.833], [-24.231, -15.591, 19.833], [-26.46, -10.426, 19.833], [-23.016, -7.413, 21.93], [-19.014, -5.691, 21.93], [-25.903, -11.717, 21.93], [-21.901, -9.996, 21.93], [-17.899, -8.274, 21.93], [-13.897, -6.552, 21.93], [-24.789, -14.3, 21.93], [-20.787, -12.578, 21.93], [-20.458, -7.843, 21.93], [-16.456, -6.121, 21.93], [-23.345, -12.148, 21.93], [-19.343, -10.426, 21.93], [-21.572, -5.26, 21.93], [-27.347, -13.87, 21.93], [-22.23, -14.73, 21.93], [-24.459, -9.565, 21.93]]}, "structure_relaxed_by_DFT": {"cell_angstrom": [[-6.231, 3.444, 0.0], [-9.777, -10.331, 0.0], [0.0, 0.0, 27.43]], "elements": ["Pt", "Pt", "Pt", "Pt", "Pt", "Pt", "Pt", "Si", "Si", "Si", "Si", "Si", "Si", "Si", "Pt", "Pt", "Pt", "Pt", "Pt", "Pt", "Pt", "Pt", "Pt", "Pt", "Pt", "Pt", "Pt", "Pt", "Si", "Si", "Si", "Si", "Si", "Si", "Si", "Pt", "Pt", "Pt", "Pt", "Pt", "Pt", "Pt", "Pt", "Pt", "Pt", "Pt", "Pt", "Pt", "Pt", "Si", "Si", "Si", "Si", "Si", "Si", "Si", "Pt", "Pt", "Pt", "Pt", "Pt", "Pt", "Pt", "Pd", "Pd", "Pd", "Pd", "Pd", "Pd", "Pd", "Pd", "Cu", "Cu", "Cu", "Cu", "Cu", "Cu", "Cu", "Cu", "Pd", "Pd", "Pd", "Pd", "Pd", "Pd", "Pd", "Pd", "Cu", "Cu", "Cu", "Cu", "Cu", "Cu", "Cu", "Cu", "Pd", "Pd", "Pd", "Pd", "Pd", "Pd", "Pd", "Pd", "Cu", "Cu", "Cu", "Cu", "Cu", "Cu", "Cu", "Cu", "Pd", "Pd", "Pd", "Pd", "Pd", "Pd", "Pd", "Pd", "Cu", "Cu", "Cu", "Cu", "Cu", "Cu", "Cu", "Cu"], "positions_angstrom": [[-8.539, -4.274, 5.5], [-12.606, -4.274, 5.5], [-6.636, -0.83, 5.5], [-4.472, -4.274, 5.5], [-10.442, -7.718, 5.5], [-4.732, 2.613, 5.5], [-2.569, -0.83, 5.5], [-10.542, -5.414, 6.004], [-14.609, -5.414, 6.004], [-8.638, -1.97, 6.004], [-6.475, -5.414, 6.004], [-2.668, 1.473, 6.004], [-6.735, 1.473, 6.004], [-4.572, -1.97, 6.004], [-8.441, -6.575, 6.941], [-12.508, -6.575, 6.941], [-6.538, -3.131, 6.941], [-10.605, -3.131, 6.941], [-0.567, 0.312, 6.941], [-4.634, 0.312, 6.941], [-8.701, 0.312, 6.941], [-10.474, -5.451, 8.523], [-14.541, -5.451, 8.523], [-8.571, -2.007, 8.523], [-6.407, -5.451, 8.523], [-2.601, 1.436, 8.523], [-6.668, 1.436, 8.523], [-4.504, -2.007, 8.523], [-8.394, -6.599, 9.353], [-12.461, -6.599, 9.353], [-6.491, -3.156, 9.353], [-10.558, -3.156, 9.353], [-0.521, 0.288, 9.353], [-4.588, 0.288, 9.353], [-8.655, 0.288, 9.353], [-8.486, -4.31, 10.176], [-12.552, -4.314, 10.182], [-6.579, -0.844, 10.176], [-4.411, -4.308, 10.168], [-10.387, -7.742, 10.178], [-4.676, 2.588, 10.212], [-2.522, -0.857, 10.184], [-8.345, -6.614, 11.759], [-12.42, -6.63, 11.787], [-6.47, -3.173, 11.71], [-10.517, -3.198, 11.742], [-0.51, 0.273, 11.757], [-4.561, 0.28, 11.782], [-8.644, 0.281, 11.758], [-8.38, -4.345, 12.784], [-12.472, -4.342, 12.756], [-6.555, -0.87, 12.709], [-4.333, -4.329, 12.681], [-10.339, -7.773, 12.706], [-4.626, 2.541, 12.87], [-2.522, -0.907, 12.765], [-10.374, -5.461, 13.332], [-14.494, -5.468, 13.292], [-8.523, -2.042, 13.266], [-6.308, -5.454, 13.257], [-2.568, 1.386, 13.364], [-6.685, 1.421, 13.295], [-4.557, -2.047, 13.32], [-20.595, -6.46, 15.124], [-16.616, -4.619, 15.136], [-23.579, -10.719, 15.2], [-19.395, -8.971, 15.612], [-15.432, -7.265, 15.252], [-27.692, -12.426, 15.561], [-22.449, -13.336, 15.618], [-18.514, -11.531, 15.675], [-22.164, -8.513, 15.343], [-17.969, -6.88, 15.449], [-24.992, -12.83, 15.461], [-20.991, -11.042, 15.17], [-16.901, -9.492, 15.629], [-19.188, -4.264, 15.501], [-23.903, -15.368, 15.655], [-26.133, -10.301, 15.229], [-22.863, -7.418, 17.656], [-18.856, -5.66, 17.581], [-25.818, -11.647, 17.56], [-21.698, -9.93, 17.481], [-17.69, -8.178, 17.649], [-13.78, -6.535, 17.623], [-24.673, -14.187, 17.648], [-20.602, -12.484, 17.494], [-20.327, -7.716, 17.548], [-16.295, -6.019, 17.45], [-23.225, -12.001, 17.565], [-19.164, -10.316, 17.71], [-21.399, -5.264, 17.445], [-27.201, -13.879, 17.544], [-22.119, -14.676, 17.686], [-24.264, -9.613, 17.563], [-21.018, -6.554, 19.731], [-17.016, -4.832, 19.731], [-23.905, -10.859, 19.731], [-19.903, -9.137, 19.731], [-15.902, -7.415, 19.731], [-27.907, -12.58, 19.731], [-22.791, -13.441, 19.731], [-18.789, -11.72, 19.731], [-22.462, -8.706, 19.731], [-18.46, -6.984, 19.731], [-25.349, -13.011, 19.731], [-21.347, -11.289, 19.731], [-17.345, -9.567, 19.731], [-19.574, -4.402, 19.731], [-24.234, -15.594, 19.731], [-26.463, -10.428, 19.731], [-23.019, -7.415, 21.828], [-19.017, -5.693, 21.828], [-25.906, -11.72, 21.828], [-21.904, -9.998, 21.828], [-17.902, -8.276, 21.828], [-13.9, -6.554, 21.828], [-24.792, -14.302, 21.828], [-20.79, -12.58, 21.828], [-20.461, -7.845, 21.828], [-16.459, -6.124, 21.828], [-23.348, -12.15, 21.828], [-19.346, -10.428, 21.828], [-21.575, -5.263, 21.828], [-27.35, -13.872, 21.828], [-22.234, -14.733, 21.828], [-24.462, -9.567, 21.828]]}, "run_times": ["search of a film's placings with PET-MAD (127 atoms): 68 s on 16 vCPUs (Intel Xeon).", "r²SCAN+rVV10 relaxation of a slab, 5 runs (63 to 127 atoms): 35 to 416 s each on 16 vCPUs (AMD EPYC, Intel Xeon)."]}